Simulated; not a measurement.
{"formula": "C12H12F3NO3S", "space_group": "P1", "property": "spin–orbit splittings at the band edges", "method": {"name": "r²SCAN with spin–orbit coupling", "program": "dft", "known_error": "In our tests on 11 semiconductors with no atom heavier than tellurium, r²SCAN's split-off energies were typically 5% under the measured ones (in Carrier and Wei, arXiv:cond-mat/0403409), while its gaps are usually too narrow, and its spin splittings have had only one test against measurement (Sakano et al., arXiv:1205.3005)."}, "notes": ["The bands, and so the gap, were made self-consistent with spin–orbit coupling, with no atom moved.", "Coordinates of k are in the reciprocal axes of the conventional cell.", "The remaining notes are on the crystal's structure and ground state.", "In a crystal of molecules, the gap in r²SCAN+rVV10 was typically 35 to 45% narrower than by G₀W₀ in our tests."], "caution": "The crystal's structure or ground state is in some doubt; see the notes after the results.", "structure": {"cell": {"a": 4.902, "b": 6.372, "c": 10.794, "alpha": 83.55, "beta": 74.28, "gamma": 67.28}, "sites": [["C", "1a", 0, 0, 0], ["C", "1a", 0.0169, 0.1669, 0.0674], ["C", "1a", 0.0834, 0.349, 0.7202], ["C", "1a", 0.1921, 0.3816, 0.4787], ["C", "1a", 0.1466, 0.7701, 0.0236], ["C", "1a", 0.1835, 0.1008, 0.1596], ["C", "1a", 0.3301, 0.311, 0.5927], ["C", "1a", 0.3136, 0.9474, 0.6797], ["C", "1a", 0.3108, 0.7075, 0.117], ["C", "1a", 0.3345, 0.8706, 0.1854], ["C", "1a", 0.5177, 0.0555, 0.5887], ["C", "1a", 0.52, 0.803, 0.2833], ["H", "1a", 0.1601, 0.3964, 0.795], ["H", "1a", 0.1367, 0.6433, 0.9682], ["H", "1a", 0.2018, 0.2293, 0.2112], ["H", "1a", 0.4631, 0.4154, 0.5894], ["H", "1a", 0.3722, 0.8202, 0.3809], ["H", "1a", 0.4253, 0.5284, 0.1356], ["H", "1a", 0.5958, -0.0184, 0.4934], ["H", "1a", 0.7189, 0.0141, 0.6257], ["H", "1a", 0.679, 0.6267, 0.2718], ["H", "1a", 0.6502, 0.9118, 0.2753], ["H", "1a", 0.8632, 0.4782, 0.7143], ["H", "1a", 0.9053, 0.3452, 0.0459], ["O", "1a", 0.3578, 0.7467, 0.6927], ["O", "1a", 0.5755, 0.3062, 0.9051], ["O", "1a", 0.731, 0.8995, 0.8503], ["N", "1a", 0.0613, 0.123, 0.7477], ["S", "1a", 0.8056, 0.0825, 0.8781], ["F", "1a", 0.4104, 0.3428, 0.3668], ["F", "1a", 1.0158, 0.2653, 0.4719], ["F", "1a", 1.015, 0.6037, 0.4796]], "relaxed_in": "r²SCAN+rVV10", "starting_structure": "a measured one from the Crystallography Open Database"}, "values": {"r²SCAN_gap_without_the_coupling_eV": 4.23, "r²SCAN_gap_with_the_coupling_eV": 4.23, "valence_top_at": "zone-boundary point k = (0.5, 0.5, 0.5)", "conduction_bottom_at": "zone-boundary point k = (0.5, 0.5, 0.5)", "valence_spin_splitting_meV": 0, "valence_spin_splitting_coefficient_α_eV_Å": "under 0.05", "conduction_spin_splitting_meV": 0, "conduction_spin_splitting_coefficient_α_eV_Å": "under 0.05"}, "ground_state": {"method": "r²SCAN+rVV10", "program": "dft", "energy_above_hull_meV_per_atom": 260, "magnetic_order": "none"}, "notes_on_the_results": {"notes": ["Without the coupling, neither edge is a threefold level that lies clear of the other bands, so no split-off energy is given.", "Spins at the valence edge: the band's two branches lie within 1 meV of each other. Near the zone-boundary point k = (0.5, 0.5, 0.5) they have no splitting that is linear in k, or one with a coefficient under 0.05 eV Å.", "Spins at the conduction edge: the band's two branches lie within 1 meV of each other. Near the zone-boundary point k = (0.5, 0.5, 0.5) they have no splitting that is linear in k, or one with a coefficient under 0.05 eV Å.", "The remaining notes are on the crystal's structure and ground state.", "The crystal's relaxation moved far from the starting structure.", "Its volume ends 10% smaller than in the measured structure from which it began. The calculation leaves out thermal and zero-point expansion."]}, "run_times": {"this_property": ["r²SCAN single point, 2 runs (32 atoms): 5 s (32 k-points) and 19 s (140 k-points) on 16 vCPUs (AMD EPYC).", "r²SCAN single point with band energies, 2 runs (32 atoms, 32 k-points): 12 s (bands at 32 k-points) and 24 s (bands at 143 k-points) on 16 vCPUs (AMD EPYC).", "r²SCAN+SOC single point with band energies (32 atoms, 32 k-points, with a search for the band edges over many further k-points): 63 s on 16 vCPUs (AMD EPYC).", "Together these used 33 vCPU-minutes."]}}